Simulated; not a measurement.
{"formula": "MgSb4Se7", "space_group": "C2/m", "property": "phonon spectrum", "method": {"name": "harmonic phonons by finite displacements in r²SCAN+rVV10", "program": "Our DFT code for the forces and phonopy 4.13 for the interpolation, with our own scripts for the force constants and sums", "known_error": "In our tests of r²SCAN, 11 of 136 crystals with a measured structure had an imaginary mode, and in 7 crystals whose lowest mode was at 20i to 73i cm⁻¹, VASP's lay within 9 cm⁻¹ of it."}, "notes": ["The force constants are from frozen waves at 6 distinct wavevectors, on a superlattice that is at least 8 Å across.", "The LO–TO splitting is from Born charges and ε∞ found by perturbation theory in our DFT code with r²SCAN.", "The optical frequencies at Γ are without the shift of the longitudinal modes.", "The zone's boundary is listed only where a wave doubles the cell.", "The dispersion's lines are in the reciprocal axes of the conventional cell, and run from Γ up to the wave that doubles the primitive cell. A point with * is interpolated, which is least sure for the lowest branches, and can make a real mode imaginary. At ζ = 0 the longitudinal modes have their shift for that direction. On a superlattice under 10 Å across, a low mode with * can be off by half or more, as one was in our test of HfVGe.", "A negative frequency is an imaginary one.", "Wavevectors q are in the reciprocal axes of the conventional cell.", "The values leave out spin–orbit coupling.", "The remaining notes are on the crystal's structure and ground state.", "Without spin–orbit coupling, a narrow gap in r²SCAN+rVV10 of a compound of Sb, Te, Hg or Tl can be too wide as well as too narrow.", "With spin–orbit coupling a gap in r²SCAN+rVV10 is usually too narrow, so it needn't be nearer the real one than the gap without."], "caution": "Some of these results are doubtful; see the notes after them.", "structure": {"cell": {"a": 13.326, "b": 4.019, "c": 12.478, "beta": 105.13}, "sites": [["Mg", "2a", 0, 0, 0], ["Sb", "4i", 0.1251, 0, 0.4384], ["Sb", "4i", 0.3304, 0, 0.155], ["Se", "2d", 0, 0.5, 0.5], ["Se", "4i", 0.0262, 0, 0.7974], ["Se", "4i", 0.2599, 0, 0.6401], ["Se", "4i", 0.3503, 0, 0.9516]], "relaxed_in": "r²SCAN+rVV10", "starting_structure": "a calculated one, made by putting other elements into a structure from the Materials Project or the Crystallography Open Database and relaxing it with the learned potential PET-OMat"}, "values": {"has_imaginary_modes": true, "most_imaginary_frequency_cm-1": -40, "most_imaginary_at": "Γ", "highest_frequency_cm-1": 298, "optical_frequencies_at_gamma_cm-1": [-40, 12, 22, 38, 39, 44, 63, 74, 78, 80, 81, 86, 103, 112, 114, 114, 124, 131, 137, 142, 144, 147, 161, 161, 172, 180, 180, 183, 194, 200, 204, 227, 291], "highest_longitudinal_frequency_at_gamma_cm-1": 298, "frequencies_at_zone_boundary_cm-1": {"q = (0, 0, 1/2)": [-40, 12, 15, 17, 21, 31, 32, 36, 39, 72, 72, 78, 79, 81, 89, 103, 112, 114, 115, 118, 131, 141, 142, 144, 146, 160, 162, 173, 180, 186, 192, 195, 202, 207, 230, 296], "q = (1/2, 1/2, 1/2)": [-32, 38, 49, 50, 53, 61, 62, 69, 69, 71, 76, 81, 92, 94, 105, 106, 107, 113, 118, 127, 135, 142, 146, 147, 148, 154, 160, 160, 166, 175, 177, 187, 196, 203, 222, 288], "q = (1/2, 1/2, 0)": [-32, 37, 49, 50, 54, 58, 62, 70, 73, 73, 74, 86, 86, 93, 104, 105, 112, 113, 118, 127, 136, 144, 145, 146, 149, 155, 160, 160, 166, 175, 179, 186, 196, 203, 222, 288], "q = (1, 0, 1/2)": [-19, 24, 33, 34, 35, 40, 43, 54, 61, 65, 72, 74, 86, 88, 91, 94, 94, 114, 115, 125, 132, 137, 137, 150, 161, 163, 164, 178, 185, 186, 190, 192, 204, 218, 233, 298], "q = (1, 0, 0)": [-18, 11, 35, 36, 36, 40, 53, 54, 61, 65, 73, 74, 82, 86, 88, 94, 97, 115, 118, 119, 133, 136, 137, 150, 162, 164, 167, 177, 179, 185, 193, 194, 203, 218, 233, 297]}, "dispersion_cm-1": {"(ζ, 0, 0)": {"ζ = 0": [-40, 0, 0, 0, 16, 22, 39, 42, 61, 63, 74, 78, 81, 84, 86, 112, 114, 114, 124, 131, 133, 142, 144, 147, 147, 161, 161, 179, 179, 183, 194, 199, 204, 209, 229, 292], "ζ = 1/2*": [-20, 16, 29, 34, 35, 37, 45, 48, 56, 63, 73, 74, 80, 81, 93, 99, 105, 106, 116, 131, 135, 137, 141, 152, 154, 162, 166, 178, 181, 182, 193, 195, 203, 216, 231, 295], "ζ = 1": [-18, 11, 35, 36, 36, 40, 53, 54, 61, 65, 73, 74, 82, 86, 88, 94, 97, 115, 118, 119, 133, 136, 137, 150, 162, 164, 167, 177, 179, 185, 193, 194, 203, 218, 233, 297]}, "(0, ζ, 0)": {"ζ = 0": [0, 0, 0, 12, 22, 38, 39, 44, 63, 66, 74, 80, 81, 86, 103, 111, 112, 114, 114, 124, 137, 142, 143, 147, 161, 161, 169, 172, 180, 183, 194, 200, 203, 204, 227, 291], "ζ = 1/12*": [-20, 14, 20, 30, 35, 38, 45, 54, 55, 68, 80, 83, 83, 86, 104, 113, 114, 115, 116, 125, 135, 141, 144, 146, 158, 160, 169, 171, 179, 181, 192, 198, 202, 206, 225, 290], "ζ = 1/2*": [-5, 32, 50, 51, 56, 57, 64, 68, 71, 78, 83, 85, 88, 91, 94, 105, 111, 112, 119, 132, 134, 136, 140, 146, 149, 156, 158, 159, 171, 176, 183, 184, 195, 204, 221, 288], "ζ = 1": [-18, 11, 35, 36, 36, 40, 53, 54, 61, 65, 73, 74, 82, 86, 88, 94, 97, 115, 118, 119, 133, 136, 137, 150, 162, 164, 167, 177, 179, 185, 193, 194, 203, 218, 233, 297]}, "(0, 0, ζ)": {"ζ = 0": [-40, 0, 0, 0, 12, 22, 39, 43, 45, 63, 74, 78, 81, 85, 86, 103, 112, 114, 114, 124, 131, 137, 142, 144, 147, 161, 161, 174, 179, 183, 194, 195, 204, 206, 229, 296], "ζ = 1/4*": [-40, 9, 10, 15, 17, 21, 39, 39, 42, 67, 73, 78, 81, 82, 88, 103, 112, 114, 115, 121, 131, 139, 142, 144, 147, 161, 161, 173, 179, 184, 193, 195, 203, 206, 229, 296], "ζ = 1/2": [-40, 12, 15, 17, 21, 31, 32, 36, 39, 72, 72, 78, 79, 81, 89, 103, 112, 114, 115, 118, 131, 141, 142, 144, 146, 160, 162, 173, 180, 186, 192, 195, 202, 207, 230, 296]}}, "density_of_states": {"bin_width_cm-1": 20, "percent_of_modes": [1, 7, 10, 11, 10, 11, 10, 12, 9, 9, 5, 1, 0, 0, 3], "percent_imaginary": 0.9}, "mean_frequency_cm-1": null, "zero_point_energy_meV_per_atom": null, "vibrational_entropy_J_per_K_mol_atoms": null, "isochoric_heat_capacity_J_per_K_mol_atoms": null}, "ground_state": {"method": "r²SCAN+rVV10", "program": "our DFT code", "energy_above_hull_meV_per_atom": 13, "magnetic_order": "none"}, "notes_on_the_results": {"notes": ["There are imaginary modes at 6 of the 6 wavevectors that were calculated. The lowest calculated mode is 40i cm⁻¹ at Γ. It has 53% of its kinetic energy on Se and 47% on Sb, and moves the atoms mostly along b. Se moves furthest. So the crystal would distort at 0 K, unless zero-point motion prevents it. Heat can make such a structure stable, which harmonic phonons can't show.", "The sums over the modes don't count as values, since they need every mode to be real. With every imaginary mode, which is 0.9% of all, taken as a real one of the same size, the sums over the zone give a mean frequency of 121 cm⁻¹, a zero-point energy of 22.5 meV per atom, and at 298 K an entropy of 42.9 and a heat capacity of 24.1 J/(K·mol of atoms). The lowest gap in the spectrum runs from 233 to 287 cm⁻¹."]}, "run_times": {"this_property": ["Our DFT code, r²SCAN+rVV10 single point, 109 runs: from 16 s (12 atoms, 200 k-points) to 80 s (24 atoms, 100 k-points) on 16 vCPUs, summing to 94 min.", "Our DFT code, r²SCAN DFPT permittivity and Born charges with their ground state (12 atoms, 120 k-points, further k-points of its own for the field's response): 2.8 min on 16 vCPUs (AMD EPYC).", "phonopy, phonon spectrum and thermal properties from given force constants (12 atoms): 4 s on 4 vCPUs (AMD EPYC).", "phonopy, phonon density of states from given force constants (12 atoms): 2 s on 4 vCPUs (AMD EPYC).", "phonopy, phonon dispersion from given force constants (12 atoms): 1 s on 4 vCPUs (AMD EPYC).", "Together these used 26 vCPU-hours."]}}